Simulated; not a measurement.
{"formula": "Mn13Al4Sb2Si2O28", "space_group": "C2/m", "property": "magnetic ground state among collinear orders", "method": {"name": "r²SCAN+U (U = 1.7 eV on Mn)", "program": "dft", "known_error": "On oxides and halides with a U in our tests, it told rightly whether a magnet has a net moment or is an antiferromagnet in 158 of 184, missed measured ordered moments by 0.3 μB on average, and gave an order to 10 of 11 that really have none. Its competing phases and elements may have used one too. Put on one zero, their energies agreed within 0.13 meV per atom in nine of ten, but about one magnetic run in fifty ended in another state."}, "notes": ["The moments are spins alone, and a site's is that within a sphere whose radius is about 0.4 of its atom's shortest bond.", "A label such as Mn1 counts that element's sites, in the structure's order.", "The values with spin–orbit coupling rest on a further run, with no atom moved and the spins started along c. All the others leave it out.", "In our tests on oxides of divalent Mn or Ni, the gap in r²SCAN with a U was mostly too narrow, by up to 1.8 eV."], "caution": "Some of these results are doubtful; see the notes after them.", "values": {"magnetic_order": "ferrimagnetic", "kind_of_order_is_decided_in_this_method": false, "net_moment_μB_per_formula_unit": 5.0, "magnetisation_T": 0.1, "site_moments_μB": {"Mn1": 4.33, "Mn2": [4.28, -4.28], "Mn3": [4.25, -4.25], "Mn4": [4.16, -4.16], "Mn5": [4.03, -4.03], "O7": 0.02}, "with_spin_orbit": {"sizes_of_spin_moments_μB": {"Mn": {"from": 4.03, "to": 4.33}}, "net_spin_moment_μB_per_formula_unit": 5.0}, "without_it_on_the_same_k_points": {"sizes_of_spin_moments_μB": {"Mn": {"from": 4.03, "to": 4.33}}, "net_spin_moment_μB_per_formula_unit": 5.0}, "list_of_orders": [{"order": "the ground state's order (spins opposed in none of the Mn4–Mn4 pairs at 3.22 Å, all of the Mn2–Mn3 pairs at 3.23 Å, half of the Mn1–Mn3 pairs at 3.26 Å and all of the Mn2–Mn2 pairs at 3.28 Å)", "energy_meV_per_magnetic_atom": -45}, {"order": "spins opposed in none of the Mn4–Mn4 pairs at 3.22 Å, half of the Mn2–Mn3 pairs at 3.23 Å, all of the Mn1–Mn3 pairs at 3.26 Å and all of the Mn2–Mn2 pairs at 3.28 Å", "energy_meV_per_magnetic_atom": -44}, {"order": "spins opposed in all of the Mn4–Mn4 pairs at 3.22 Å, all of the Mn2–Mn3 pairs at 3.23 Å, half of the Mn1–Mn3 pairs at 3.26 Å and all of the Mn2–Mn2 pairs at 3.28 Å", "energy_meV_per_magnetic_atom": -44}, {"order": "parallel spins", "energy_meV_per_magnetic_atom": 0}]}, "structure": {"cell": {"a": 5.576, "b": 22.897, "c": 9.106, "beta": 100.77}, "sites": [["Mn", "2a", 0, 0, 0], ["Mn", "4g", 0, 0.2873, 0], ["Mn", "4g", 0, 0.4273, 0], ["Mn", "8j", 0.2166, 0.1455, 0.6435], ["Mn", "8j", 0.2229, 0.4297, 0.6515], ["Al", "8j", 0.2366, 0.2849, 0.6814], ["Sb", "4g", 0, 0.1411, 0], ["Si", "4i", 0.2361, 0, 0.6894], ["O", "4i", 0.0589, 0, 0.3522], ["O", "4i", 0.3129, 0, 0.8717], ["O", "8j", 0.0826, 0.2748, 0.3533], ["O", "8j", 0.1537, 0.4413, 0.3791], ["O", "8j", 0.1692, 0.1516, 0.3997], ["O", "8j", 0.1883, 0.2072, 0.1184], ["O", "8j", 0.1936, 0.0778, 0.1151], ["O", "8j", 0.2381, 0.3547, 0.1206]], "relaxed_in": "r²SCAN+U (U = 1.7 eV on Mn)", "starting_structure": "a calculated one from the Materials Project"}, "ground_state": {"method": "r²SCAN+U", "program": "dft", "energy_above_hull_meV_per_atom": 0}, "notes_on_the_results": {"notes": ["By their coarse meshes of k-points, the list's energies can be several meV off.", "The magnetic order is undecided, since most of the net moment is that of Mn spins, alone or in chains or layers, on which the other spins' couplings largely cancel, and no order was obtained that differs only in that these alternate. The values are for the one that ends lowest. Spins are opposed in all of the Mn2–Mn3 pairs at 3.21 Å and in none of the Mn4–Mn4 pairs at 3.21 Å.", "This is the lowest state found from 58 collinear starts. The list's distances and energies, per Mn, are from rougher runs with fewer k-points, on the structure relaxed from parallel spins. With the two compared states relaxed and with the full k-points, this state lies 48 meV per Mn below parallel spins. The list leaves out further states, from −43 up."]}}